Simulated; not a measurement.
{"series": "A free film of a compound in the phase antipolar orthorhombic (Pbca) with (011) faces, 8 layers of cations thick, at its crystal's own lattice, bare", "what_changes": "the compound", "about": "These values are gathered from the members' own records, and the series may have further members that aren't given here. A pair of members is compared in the methods that have both. The methods disagree on it if two put it in opposite orders, each by more than any stated margin, and it's otherwise too close to tell if one is within that margin. Signs are counted likewise. A percentage is null where the mean size is within the margin. Agreement between methods doesn't show that they're right.", "quantities": [{"quantity": "the mean surface energy of its two faces, in J/m²", "methods_and_checks": ["Single points, in VASP unless another code is named, on r²SCAN+rVV10 structures that the learned potential PET-MAD searched, at 0 K with static nuclei. One-shot HSE06 is HSE06's energy and levels on r²SCAN+rVV10's orbitals, without self-consistency. r²SCAN+rVV10's bare surface energies, as means over Wulff shapes, against 17 measured on oxides, nearly all by calorimetry on powders: 28% off on average (our mark is 25%), and 7 are too large in size; the changes between them are 79% off (mark 50%), and 37 of 49 go the right way. This missed our marks. The measurements disagree too: monoclinic ZrO2 has 3.45 J/m² by its heat of solution (Radha et al., 2009), and 1.93 by that of adsorbing water (Drazin and Castro, 2015). r²SCAN+rVV10's shifts of the outer atoms, against 18 from diffraction on TiO2, Al2O3, MgO and ZnO: 64% off on average (our mark is 40%), and 12 are too large in size; 16 of 18 have the right sign. This missed our marks. A search with twice the effort, from another seed, found a lower form, by over 0.02 J/m², in 0 of 40 bare films that keep their phase. The largest gain was 0.00 J/m², or 0% of their mean surface energy. The records give the forms so found, but a film with no such start may have missed as much."], "members": [{"member": "HfO2", "note": "It was cut through a plane of cations, which left at least one face grooved or stepped, with its outer plane only partly filled. Its layers here are equal groups of cations in order of their heights as cut, and one may span two planes.", "r²SCAN+rVV10": 2.003, "r²SCAN": 1.715, "PBEsol": 1.601, "LDA": 1.862, "one-shot HSE06": 1.542}, {"member": "ZrO2", "note": "It was cut through a plane of cations, which left at least one face grooved or stepped, with its outer plane only partly filled. Its layers here are equal groups of cations in order of their heights as cut, and one may span two planes.", "r²SCAN+rVV10": 1.804, "r²SCAN": 1.54, "PBEsol": 1.448, "LDA": 1.704, "one-shot HSE06": 1.413}, {"member": "Hf0.5Zr0.5O2", "note": "It was cut through a plane of cations, which left at least one face grooved or stepped, with its outer plane only partly filled. Its layers here are equal groups of cations in order of their heights as cut, and one may span two planes.", "r²SCAN+rVV10": 1.897, "r²SCAN": 1.621, "PBEsol": 1.521, "LDA": 1.78, "one-shot HSE06": 1.476}], "agreement": {"margin": 0.02, "all methods": {"on_each_member's_sign": {"agree": 3, "disagree": 0}, "on_each_pair's_order": {"agree": 3, "disagree": 0}}, "r²SCAN against r²SCAN+rVV10": {"on_each_member's_sign": {"agree": 3, "disagree": 0}, "on_each_pair's_order": {"agree": 3, "disagree": 0}, "mean_difference": -0.276, "mean_absolute_difference_as_percent_of_the_mean_size": 14.5, "mean_absolute_difference_in_changes_between_members_as_percent_of_their_mean_size": 12.1}, "PBEsol against r²SCAN+rVV10": {"on_each_member's_sign": {"agree": 3, "disagree": 0}, "on_each_pair's_order": {"agree": 3, "disagree": 0}, "mean_difference": -0.378, "mean_absolute_difference_as_percent_of_the_mean_size": 19.9, "mean_absolute_difference_in_changes_between_members_as_percent_of_their_mean_size": 23.1}, "LDA against r²SCAN+rVV10": {"on_each_member's_sign": {"agree": 3, "disagree": 0}, "on_each_pair's_order": {"agree": 3, "disagree": 0}, "mean_difference": -0.119, "mean_absolute_difference_as_percent_of_the_mean_size": 6.3, "mean_absolute_difference_in_changes_between_members_as_percent_of_their_mean_size": 20.6}, "one-shot HSE06 against r²SCAN+rVV10": {"on_each_member's_sign": {"agree": 3, "disagree": 0}, "on_each_pair's_order": {"agree": 3, "disagree": 0}, "mean_difference": -0.424, "mean_absolute_difference_as_percent_of_the_mean_size": 22.3, "mean_absolute_difference_in_changes_between_members_as_percent_of_their_mean_size": 35.2}}}, {"quantity": "the film's energy over the compound's usual crystal, in meV per cation", "methods_and_checks": ["Single points, in VASP unless another code is named, on r²SCAN+rVV10 structures that the learned potential PET-MAD searched, at 0 K with static nuclei. One-shot HSE06 is HSE06's energy and levels on r²SCAN+rVV10's orbitals, without self-consistency. r²SCAN+rVV10's bare surface energies, as means over Wulff shapes, against 17 measured on oxides, nearly all by calorimetry on powders: 28% off on average (our mark is 25%), and 7 are too large in size; the changes between them are 79% off (mark 50%), and 37 of 49 go the right way. This missed our marks. The measurements disagree too: monoclinic ZrO2 has 3.45 J/m² by its heat of solution (Radha et al., 2009), and 1.93 by that of adsorbing water (Drazin and Castro, 2015). r²SCAN+rVV10's shifts of the outer atoms, against 18 from diffraction on TiO2, Al2O3, MgO and ZnO: 64% off on average (our mark is 40%), and 12 are too large in size; 16 of 18 have the right sign. This missed our marks. A search with twice the effort, from another seed, found a lower form, by over 0.02 J/m², in 0 of 40 bare films that keep their phase. The largest gain was 0.00 J/m², or 0% of their mean surface energy. The records give the forms so found, but a film with no such start may have missed as much."], "members": [{"member": "HfO2", "note": "It was cut through a plane of cations, which left at least one face grooved or stepped, with its outer plane only partly filled. Its layers here are equal groups of cations in order of their heights as cut, and one may span two planes.", "r²SCAN+rVV10": 589.5, "r²SCAN": 528.3, "PBEsol": 494.3, "LDA": 554.6, "one-shot HSE06": 492.2}, {"member": "ZrO2", "note": "It was cut through a plane of cations, which left at least one face grooved or stepped, with its outer plane only partly filled. Its layers here are equal groups of cations in order of their heights as cut, and one may span two planes.", "r²SCAN+rVV10": 539.4, "r²SCAN": 482.3, "PBEsol": 457.2, "LDA": 516.2, "one-shot HSE06": 460.6}, {"member": "Hf0.5Zr0.5O2", "note": "It was cut through a plane of cations, which left at least one face grooved or stepped, with its outer plane only partly filled. Its layers here are equal groups of cations in order of their heights as cut, and one may span two planes.", "r²SCAN+rVV10": 562.0, "r²SCAN": 502.8, "PBEsol": 474.0, "LDA": 533.9, "one-shot HSE06": 475.2}], "agreement": {"margin": 3.0, "all methods": {"on_each_member's_sign": {"agree": 3, "disagree": 0}, "on_each_pair's_order": {"agree": 3, "disagree": 0}}, "r²SCAN against r²SCAN+rVV10": {"on_each_member's_sign": {"agree": 3, "disagree": 0}, "on_each_pair's_order": {"agree": 3, "disagree": 0}, "mean_difference": -59.2, "mean_absolute_difference_as_percent_of_the_mean_size": 10.5, "mean_absolute_difference_in_changes_between_members_as_percent_of_their_mean_size": 8.2}, "PBEsol against r²SCAN+rVV10": {"on_each_member's_sign": {"agree": 3, "disagree": 0}, "on_each_pair's_order": {"agree": 3, "disagree": 0}, "mean_difference": -88.5, "mean_absolute_difference_as_percent_of_the_mean_size": 15.7, "mean_absolute_difference_in_changes_between_members_as_percent_of_their_mean_size": 25.9}, "LDA against r²SCAN+rVV10": {"on_each_member's_sign": {"agree": 3, "disagree": 0}, "on_each_pair's_order": {"agree": 3, "disagree": 0}, "mean_difference": -28.7, "mean_absolute_difference_as_percent_of_the_mean_size": 5.1, "mean_absolute_difference_in_changes_between_members_as_percent_of_their_mean_size": 23.4}, "one-shot HSE06 against r²SCAN+rVV10": {"on_each_member's_sign": {"agree": 3, "disagree": 0}, "on_each_pair's_order": {"agree": 3, "disagree": 0}, "mean_difference": -87.6, "mean_absolute_difference_as_percent_of_the_mean_size": 15.5, "mean_absolute_difference_in_changes_between_members_as_percent_of_their_mean_size": 36.9}}}, {"quantity": "the film's gap, in eV", "methods_and_checks": ["Single points, in VASP unless another code is named, on r²SCAN+rVV10 structures that the learned potential PET-MAD searched, at 0 K with static nuclei. One-shot HSE06 is HSE06's energy and levels on r²SCAN+rVV10's orbitals, without self-consistency. The crystals' ionisation energies in HSE06, one-shot or self-consistent, against 9 from photoemission on oxides and GaN: 7% off on average (our mark is 10%), and 3 are too large in size; the changes between them are 71% off (mark 50%), and 24 of 27 go the right way. This missed our marks. A search with twice the effort, from another seed, found a lower form, by over 0.02 J/m², in 0 of 40 bare films that keep their phase. The largest gain was 0.00 J/m², or 0% of their mean surface energy. The records give the forms so found, but a film with no such start may have missed as much. One-shot gaps are wider than self-consistent ones by 10% in TiO2, 32% in CeO2, and within 5% of them in our other compounds that had both."], "members": [{"member": "HfO2", "note": "It was cut through a plane of cations, which left at least one face grooved or stepped, with its outer plane only partly filled. Its layers here are equal groups of cations in order of their heights as cut, and one may span two planes.", "r²SCAN+rVV10": 4.18, "one-shot HSE06": 5.41}, {"member": "ZrO2", "note": "It was cut through a plane of cations, which left at least one face grooved or stepped, with its outer plane only partly filled. Its layers here are equal groups of cations in order of their heights as cut, and one may span two planes.", "r²SCAN+rVV10": 3.9, "one-shot HSE06": 5.11}, {"member": "Hf0.5Zr0.5O2", "note": "It was cut through a plane of cations, which left at least one face grooved or stepped, with its outer plane only partly filled. Its layers here are equal groups of cations in order of their heights as cut, and one may span two planes.", "r²SCAN+rVV10": 3.96, "one-shot HSE06": 5.18}], "agreement": {"margin": 0.05, "one-shot HSE06 against r²SCAN+rVV10": {"on_each_member's_sign": {"agree": 3, "disagree": 0}, "on_each_pair's_order": {"agree": 3, "disagree": 0}, "mean_difference": 1.22, "mean_absolute_difference_as_percent_of_the_mean_size": 30.4, "mean_absolute_difference_in_changes_between_members_as_percent_of_their_mean_size": 7.1}}}, {"quantity": "the crystal's ionisation energy through the film's faces, as their mean, in eV", "methods_and_checks": ["Single points, in VASP unless another code is named, on r²SCAN+rVV10 structures that the learned potential PET-MAD searched, at 0 K with static nuclei. One-shot HSE06 is HSE06's energy and levels on r²SCAN+rVV10's orbitals, without self-consistency. The crystals' ionisation energies in HSE06, one-shot or self-consistent, against 9 from photoemission on oxides and GaN: 7% off on average (our mark is 10%), and 3 are too large in size; the changes between them are 71% off (mark 50%), and 24 of 27 go the right way. This missed our marks. A search with twice the effort, from another seed, found a lower form, by over 0.02 J/m², in 0 of 40 bare films that keep their phase. The largest gain was 0.00 J/m², or 0% of their mean surface energy. The records give the forms so found, but a film with no such start may have missed as much. One-shot gaps are wider than self-consistent ones by 10% in TiO2, 32% in CeO2, and within 5% of them in our other compounds that had both."], "members": [{"member": "HfO2", "note": "It was cut through a plane of cations, which left at least one face grooved or stepped, with its outer plane only partly filled. Its layers here are equal groups of cations in order of their heights as cut, and one may span two planes.", "r²SCAN+rVV10": 7.27, "one-shot HSE06": 8.02}, {"member": "ZrO2", "note": "It was cut through a plane of cations, which left at least one face grooved or stepped, with its outer plane only partly filled. Its layers here are equal groups of cations in order of their heights as cut, and one may span two planes.", "r²SCAN+rVV10": 7.07, "one-shot HSE06": 7.82}, {"member": "Hf0.5Zr0.5O2", "note": "It was cut through a plane of cations, which left at least one face grooved or stepped, with its outer plane only partly filled. Its layers here are equal groups of cations in order of their heights as cut, and one may span two planes.", "r²SCAN+rVV10": 7.15, "one-shot HSE06": 7.91}], "agreement": {"margin": 0.05, "one-shot HSE06 against r²SCAN+rVV10": {"on_each_member's_sign": {"agree": 3, "disagree": 0}, "on_each_pair's_order": {"agree": 3, "disagree": 0}, "mean_difference": 0.753, "mean_absolute_difference_as_percent_of_the_mean_size": 10.5, "mean_absolute_difference_in_changes_between_members_as_percent_of_their_mean_size": 5.0}}}, {"quantity": "the mean surface stress, in N/m", "methods_and_checks": ["Single points, in VASP unless another code is named, on r²SCAN+rVV10 structures that the learned potential PET-MAD searched, at 0 K with static nuclei. One-shot HSE06 is HSE06's energy and levels on r²SCAN+rVV10's orbitals, without self-consistency. It hasn't been checked against measurements. A search with twice the effort, from another seed, found a lower form, by over 0.02 J/m², in 0 of 40 bare films that keep their phase. The largest gain was 0.00 J/m², or 0% of their mean surface energy. The records give the forms so found, but a film with no such start may have missed as much."], "members": [{"member": "HfO2", "note": "It was cut through a plane of cations, which left at least one face grooved or stepped, with its outer plane only partly filled. Its layers here are equal groups of cations in order of their heights as cut, and one may span two planes.", "r²SCAN+rVV10": 1.73}, {"member": "ZrO2", "note": "It was cut through a plane of cations, which left at least one face grooved or stepped, with its outer plane only partly filled. Its layers here are equal groups of cations in order of their heights as cut, and one may span two planes.", "r²SCAN+rVV10": 1.54}, {"member": "Hf0.5Zr0.5O2", "note": "It was cut through a plane of cations, which left at least one face grooved or stepped, with its outer plane only partly filled. Its layers here are equal groups of cations in order of their heights as cut, and one may span two planes.", "r²SCAN+rVV10": 1.62}]}]}